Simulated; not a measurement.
{"formula": "SiO2", "space_group": "P4_12_12", "property": "Seebeck coefficient against doping and temperature", "of": {"carriers": "holes"}, "method": {"name": "Boltzmann equation at a constant relaxation time, on r²SCAN's bands with spin–orbit coupling", "program": "The DFT code and BoltzTraP2 26.3.1"}, "notes": ["BoltzTraP2 interpolated the bands from 118 k-points that symmetry leaves distinct, and misses further points near the edges by about 1 meV.", "Each mass is that of one parabolic band with as many holes and the same conductivity or Seebeck coefficient.", "The values without an axis are for grains of all orientations side by side.", "While one sign of carrier conducts, the coefficient depends on how the relaxation time changes with energy, and not on its length. The second set of values has scattering in proportion to the density of states, which in doped crystals missed measurements by more, nearly always falling short, and sometimes had the wrong sign.", "Doping only moves the Fermi level in the static crystal's bands, which is crude at 10²¹ per cm³. Phonon drag and polarons are left out, and whether the crystal can be so doped or so heated isn't calculated.", "The remaining notes are on the crystal's structure and ground state.", "A real form can lie above another if it is made at high pressure or temperature. DFT can also misrank two forms, as r²SCAN puts rutile above anatase, and hcp Co above bcc.", "The gap in r²SCAN is typically 20 to 30% too narrow, by our tests."], "caution": "Some of these results are doubtful; see the notes after them.", "structure": {"cell": {"a": 4.984, "c": 6.926}, "sites": [["Si", "4a", 0.1982, 0.1982, 0], ["O", "8b", 0.1081, 0.7616, 0.4309]], "relaxed_in": "r²SCAN", "starting_structure": "a measured one from the Crystallography Open Database"}, "values": {"net_doping_per_cm3": [1e+18, 1e+19, 1e+20, 1e+21], "seebeck_coefficient_microvolt_per_K": {"300 K": [604, 407, 224, 125], "600 K": [764, 566, 372, 206], "900 K": [830, 632, 435, 246]}, "seebeck_coefficient_with_scattering_by_density_of_states_microvolt_per_K": {"300 K": [520, 323, 139, 19], "600 K": [640, 442, 249, 95], "900 K": [723, 525, 329, 156]}, "seebeck_coefficient_by_axis_microvolt_per_K": {"a": {"300 K": [599, 402, 218, 108], "600 K": [745, 547, 353, 188], "900 K": [814, 616, 419, 232]}, "c": {"300 K": [611, 415, 235, 148], "600 K": [789, 591, 397, 226], "900 K": [848, 650, 452, 260]}}, "conductivity_over_relaxation_time_1e18_per_ohm_m_s": {"300 K": [0.011, 0.11, 1.1, 8.6], "600 K": [0.0089, 0.089, 0.88, 8.0], "900 K": [0.0076, 0.076, 0.76, 7.2]}, "conductivity_over_relaxation_time_by_axis_1e18_per_ohm_m_s": {"a": {"300 K": [0.011, 0.11, 1.0, 7.5], "600 K": [0.0076, 0.076, 0.75, 6.4], "900 K": [0.006, 0.06, 0.59, 5.5]}, "c": {"300 K": [0.013, 0.13, 1.2, 11], "600 K": [0.011, 0.11, 1.1, 11], "900 K": [0.011, 0.11, 1.1, 11]}}, "fermi_level_below_the_valence_band_top_eV": {"300 K": [-0.11, -0.05, 0.01, 0.12], "600 K": [-0.31, -0.19, -0.06, 0.08], "900 K": [-0.53, -0.35, -0.17, 0.02]}, "conductivity_mass_in_electron_masses": {"300 K": [2.5, 2.5, 2.6, 3.3], "600 K": [3.2, 3.2, 3.2, 3.5], "900 K": [3.7, 3.7, 3.7, 3.9]}, "seebeck_mass_in_electron_masses": {"300 K": [2.4, 2.4, 2.5, 4.7], "600 K": [4.0, 4.1, 4.2, 5.0], "900 K": [4.5, 4.5, 4.6, 4.7]}, "highest_power_factor_over_relaxation_time_1e10_W_per_m_K2_s": {"300 K": 13, "600 K": 34, "900 K": 44}, "doping_at_that_power_factor_per_cm3": {"300 K": 1e+21, "600 K": 1e+21, "900 K": 1e+21}, "seebeck_coefficient_at_that_power_factor_microvolt_per_K": {"300 K": 125, "600 K": 206, "900 K": 246}, "gap_of_these_bands_eV": 6.34}, "ground_state": {"method": "r²SCAN", "program": "dft", "energy_above_hull_meV_per_atom": 7, "magnetic_order": "none"}, "notes_on_the_results": {"notes": ["The bands have a gap of 6.34 eV, against a gap of 6.34 eV without spin–orbit coupling.", "Within 0.3 eV of their top, the valence bands have maxima at Γ (one valley), at R (2 valleys, 0.18 eV lower) and at Γ (one valley, 0.29 eV lower). Valleys with a barrier of under 15 meV between them count as one.", "The highest power factor is sought among the dopings of 10¹⁷ to 10²¹ per cm³ that give the coefficient the carriers' own sign, and leave the Fermi level within 0.5 eV of the gap. At 300, 600 and 900 K it is still rising at one of those limits.", "The remaining notes are on the crystal's structure and ground state.", "The crystal lies 7 meV per atom above another structure of this formula, a measured one (COD 9005017) in space group P3_221."], "on_the_method": {"known_error": "In our only tests with gaps over 1 eV in r²SCAN, on three oxides and TiCoSb, whose gaps reach 2.2 eV, it fell short of all 14 measured coefficients, typically by a third."}}, "run_times": {"this_property": ["r²SCAN+SOC single point with band energies, 3 runs (12 atoms, 64 k-points): from 7 s (bands at 32 k-points) to 21 s (bands at 93 k-points) on 16 vCPUs (AMD EPYC), summing to 37 s.", "BoltzTraP2, band interpolation and Boltzmann transport (12 atoms, 14 bands, 118 irreducible k-points): 7 s on 4 vCPUs (AMD EPYC).", "BoltzTraP2, band interpolation and search for valleys (12 atoms, 14 bands, 118 irreducible k-points): 3 s on 4 vCPUs (AMD EPYC).", "Together these used 11 vCPU-minutes."]}}